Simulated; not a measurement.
{"material": "amorphous HfSiO₄", "defect": "interstitial Cu", "method": "These results are calculated by density functional theory, in the hybrid HSE06 unless a key names another functional. The film is modelled by 6 periodic cells, with no surface, which were chosen from 8 for a low energy, a wide gap and few dangling bonds. First the learned potential PET-MAD-S 1.6 quenched them from the melt at about 70 K/ps, with springs to keep hot anions from pairing. r²SCAN then aged each by keeping whichever of over 100 local disturbances lowered it, and r²SCAN+rVV10 relaxed it to zero stress. Plain r²SCAN then relaxed its atoms once more. Each site is a random hollow of a cell. The film only relaxes about the defect, and isn't melted or annealed with it, so an impurity that was there during growth may be bonded otherwise. The search can move the defect by a bond or more, and to another place at each charge. Our plane-wave PAW DFT code relaxed each charge at fixed volume and spin, first in r²SCAN (500 eV) from distorted starts and from the neighbouring charges' structures, and then in HSE06 (450 eV) from the best of those, at Γ. Spin–orbit coupling and zero-point motion are left out. Charged cells have Kumagai and Oba's correction, and vertical levels that of Gake et al., both in our own code, with the film's dielectric constants from perturbation theory in r²SCAN, at Γ in one to three of its cells.", "known_error": "In our tests, mostly on vacancies, H and main-group guests in oxides and nitrides, a site's thermodynamic level in HSE06 moved by 0.05 eV in VASP at the same structures (root mean square), by 0.2 in a cell four times as large, and by 0.2 with 60% more starts, which moved a mean of six sites by 0.1. Most hardly moved, and a few by 1 eV or more. Those starts moved HSE06's vertical levels by 0.4 eV, and formation energies in both HSE06 and r²SCAN by 0.2, apart from two sites in Si₃N₄. Where we compared them, HSE06's gaps of such cells lay from about 1.5 eV under measured ones (SiO₂ and AlN) to about 1 over (Nb₂O₅), so whether a level near an edge is in a real film's gap isn't settled.", "check_against_measurements": "In HSE06, eleven vertical levels in amorphous oxides were 0.9 eV from measured absorption, photoemission and detrapping energies (root mean square), which misses our bar of 0.6, though an absorption also has the attraction that these leave out. The error in a change was 1.2 eV, against 2.1 for predicting none. HSE06's thermodynamic levels in two silicate glasses failed against redox potentials in melts: under 80% of pairs were in order, and changes were worse than predicting none. A melt compensates each charge and these cells don't, and the errors follow the defect's charge, by about 1 eV for each unit.", "definitions": "A level is the Fermi level at which two relaxed charges are equal in energy, whatever barrier lies between them. A vertical level keeps the atoms of its first charge, and has no attraction between electron and hole. Each method's edges are its own highest filled and lowest empty levels of the same cell with nothing added. They can be tail states, and they and the film's own traps can lie on the miscoordinated atoms that a fast quench leaves. U is the level at which a charge gains an electron less that at which it loses one. It is given only at sites where every carrier is on or beside the defect, and the spin on the Cu changes in both steps with no bond between anions made or broken, so its mean needn't be the difference of the mean levels. A carrier counts as spread if under about half of it lies in a sphere of 15 atoms' volume. So small a cell can't hold a shallow, hydrogen-like state. A state with no unpaired electron is spin-restricted. Each method has its own state of each charge, which is the lowest that it found, except that one with a spread carrier has to be 0.7 eV lower to count, and one with a carrier trapped elsewhere 0.5 eV. Charges that weren't tried can be lower, as the film itself can trap further carriers. A bond is any contact within 0.45 Å of the covalent radii's sum that no third atom bridges at over 80°. Formation energies have the Fermi level at the method's own valence edge, and exchange atoms with fcc Cu. They leave out what the glass itself gained, where undoing the defect shows a gain. If the Cu held all the change, its formal valence would be the charge. An atom's spin or share is that in its Voronoi cell.", "charges_tried": ["+3", "+2", "+1", "0", "−1"], "site": "3 of 6", "place_angstrom": [6.62, 11.23, 9.31], "the_host_cells_atoms_by_number_of_bonds_in_r2scan": {"Hf": {"5": 3, "6": 9, "7": 6}, "O": {"2": 35, "3": 35, "4": 2}, "Si": {"4": 18}}, "structure_before_relaxing_made_from_the_r2scan_host": {"lattice_angstrom": [[11.518, -0.113, 0.34], [-0.113, 11.461, 0.199], [0.34, 0.199, 11.289]], "positions_angstrom": {"Hf1": [7.66, 9.2, 2.18], "Hf2": [6.88, 6.23, 3.73], "Hf3": [9.66, 10.24, 7.6], "Hf4": [7.88, 3.55, 4.8], "Hf5": [10.28, 5.76, 9.98], "Hf6": [1.87, 8.16, 2.47], "Hf7": [10.61, 1.58, 5.61], "Hf8": [9.3, 8.92, 10.45], "Hf9": [7.27, 6.75, 11.38], "Hf10": [7.3, 0.22, 5.04], "Hf11": [2.53, 3.62, 5.85], "Hf12": [1.2, 1.51, 1.29], "Hf13": [2.42, 6.29, 8.42], "Hf14": [11.29, 7.45, 7.28], "Hf15": [5.84, 5.38, 6.86], "Hf16": [1.48, 0.86, 7.5], "Hf17": [9.59, 0.59, 2.69], "Hf18": [4.98, 1.98, 6.75], "O19": [6.54, 9.59, 6.0], "O20": [5.34, 0.03, 6.17], "O21": [5.98, 5.49, 8.83], "O22": [7.21, 1.67, 10.68], "O23": [5.86, 9.75, 2.57], "O24": [10.62, 7.07, 11.47], "O25": [10.53, 7.1, 2.91], "O26": [0.44, 6.56, 8.76], "O27": [6.72, 6.99, 5.91], "O28": [11.37, 9.42, 6.47], "O29": [9.76, 3.47, 5.84], "O30": [6.53, 2.09, 5.36], "O31": [7.47, 4.14, 2.76], "O32": [2.27, 10.68, 8.38], "O33": [4.5, 3.94, 6.6], "O34": [4.78, 9.69, 8.24], "O35": [9.92, 5.5, 7.9], "O36": [4.1, 11.14, 3.84], "O37": [10.92, 6.75, 5.5], "O38": [9.6, 9.0, 1.24], "O39": [0.94, 3.48, 1.36], "O40": [8.79, 10.44, 9.35], "O41": [4.07, 6.64, 6.83], "O42": [8.59, 7.06, 9.86], "O43": [3.47, 5.2, 9.66], "O44": [3.64, 10.18, 10.57], "O45": [4.86, 0.98, 9.79], "O46": [3.94, 9.11, 5.83], "O47": [4.98, 6.28, 3.23], "O48": [0.95, 9.36, 3.75], "O49": [2.9, 8.11, 9.14], "O50": [2.88, 7.24, 4.4], "O51": [5.47, 6.03, 11.29], "O52": [6.28, 4.71, 4.91], "O53": [9.72, 2.86, 8.24], "O54": [4.51, 0.02, 1.01], "O55": [0.67, 8.42, 0.95], "O56": [7.76, 8.18, 4.07], "O57": [0.88, 2.35, 5.79], "O58": [3.36, 9.27, 2.07], "O59": [7.47, 6.99, 1.95], "O60": [11.11, 0.34, 1.5], "O61": [1.78, 7.71, 6.72], "O62": [3.01, 4.6, 4.2], "O63": [3.63, 1.87, 4.95], "O64": [3.06, 2.02, 7.4], "O65": [8.87, 5.54, 4.36], "O66": [5.37, 3.51, 10.48], "O67": [1.83, 4.95, 7.04], "O68": [8.08, 4.77, 0.2], "O69": [8.18, 10.69, 3.71], "O70": [2.5, 6.3, 2.16], "O71": [0.56, 1.94, 8.87], "O72": [9.82, 1.42, 10.4], "O73": [8.67, 0.18, 6.36], "O74": [10.49, 8.63, 8.75], "O75": [10.81, 3.91, 10.33], "O76": [2.63, 1.03, 11.13], "O77": [8.84, 8.62, 6.59], "O78": [10.95, 2.26, 3.45], "O79": [10.83, 11.32, 4.65], "O80": [7.52, 8.84, 11.43], "O81": [8.19, 11.25, 1.25], "O82": [11.07, 0.33, 7.19], "O83": [8.67, 1.66, 4.22], "O84": [1.79, 11.28, 5.4], "O85": [9.98, 4.26, 1.9], "O86": [8.54, 2.22, 1.32], "O87": [6.26, 2.34, 8.23], "O88": [11.47, 4.84, 3.86], "O89": [7.74, 4.32, 6.9], "O90": [2.12, 1.01, 2.9], "Si91": [3.19, 7.68, 5.93], "Si92": [7.57, 8.34, 5.68], "Si93": [10.4, 6.05, 4.17], "Si94": [11.27, 3.71, 2.73], "Si95": [9.3, 4.13, 7.3], "Si96": [10.69, 7.78, 1.45], "Si97": [8.47, 3.89, 1.51], "Si98": [5.95, 2.17, 9.79], "Si99": [3.33, 9.64, 9.08], "Si100": [4.42, 10.41, 2.42], "Si101": [5.05, 9.92, 6.68], "Si102": [5.02, 5.05, 10.07], "Si103": [3.41, 5.94, 3.43], "Si104": [0.46, 10.37, 4.87], "Si105": [4.0, 0.22, 10.91], "Si106": [8.57, 1.3, 11.39], "Si107": [2.99, 0.63, 4.18], "Si108": [10.66, 2.5, 9.55], "Cu109": [6.62, 11.23, 9.31]}}, "gap_in_hse06_ev": 6.04, "gap_in_r2scan_ev": 4.88, "levels": [{"charges": "+3/+2", "above_valence_edge_in_hse06_ev": 0.13, "below_conduction_edge_in_hse06_ev": 5.91, "above_valence_edge_in_r2scan_ev": -0.6, "notes_on_hse06": ["Here a carrier lies mainly on the film's atoms beyond the defect's first neighbours at charge +3, in a trap that the film has anyway or that the defect made."]}, {"charges": "+2/+1", "above_valence_edge_in_hse06_ev": 2.07, "below_conduction_edge_in_hse06_ev": 3.96, "above_valence_edge_in_r2scan_ev": 1.26}, {"charges": "+1/0", "above_valence_edge_in_hse06_ev": 5.15, "below_conduction_edge_in_hse06_ev": 0.89, "above_valence_edge_in_r2scan_ev": 4.24}, {"charges": "0/−1", "above_valence_edge_in_hse06_ev": 4.1, "below_conduction_edge_in_hse06_ev": 1.94, "above_valence_edge_in_r2scan_ev": 3.24}, {"charges": "+1/−1", "above_valence_edge_in_hse06_ev": 4.62, "below_conduction_edge_in_hse06_ev": 1.41, "above_valence_edge_in_r2scan_ev": 3.74}], "vertical_levels": [{"from_charge": "+2", "to_charge": "+1", "above_valence_edge_in_hse06_ev": 3.64, "below_conduction_edge_in_hse06_ev": 2.4}, {"from_charge": "+1", "to_charge": "+2", "above_valence_edge_in_hse06_ev": -0.18, "below_conduction_edge_in_hse06_ev": 6.22, "notes_on_hse06": ["Here it lies within the valence band."]}, {"from_charge": "0", "to_charge": "+1", "above_valence_edge_in_hse06_ev": 3.08, "below_conduction_edge_in_hse06_ev": 2.96}, {"from_charge": "0", "to_charge": "−1", "above_valence_edge_in_hse06_ev": 5.77, "below_conduction_edge_in_hse06_ev": 0.27}, {"from_charge": "−1", "to_charge": "0", "above_valence_edge_in_hse06_ev": 1.57, "below_conduction_edge_in_hse06_ev": 4.46}], "u_by_charge_in_hse06_ev": {"+1": 3.07, "0": -1.05}, "states_in_hse06": [{"charge": "+3", "unpaired_electrons": 2, "carriers": "some trapped elsewhere in the film", "lowest_of_the_charges_tried_at_fermi_levels": "below 0.13 eV", "formation_energy_in_r2scan_ev": -1.98, "correction_included_in_hse06_ev": 2.04, "bonds_of_the_added_Cu": "O at 1.90, O at 1.96, O at 1.97, O at 2.15 Å", "atoms_with_most_spin": [{"atom": "O67", "spin": 0.88, "from_the_added_atom_angstrom": 7.2, "bonds": "Hf at 2.08, Hf at 2.17 Å"}, {"atom": "Cu109", "spin": 0.75}], "other_minima": [{"uncorrected_energy_over_this_in_hse06_ev": 0.21, "unpaired_electrons": 2}], "unpaired_electrons_tried_in_either_method": [0, 2], "starts": {"HSE06": 3, "r²SCAN": 23}, "largest_force_ev_per_angstrom": 0.043, "relaxed_positions_of_atoms_that_moved_over_0.15_angstrom": {"Hf7": [10.82, 1.75, 5.48], "Hf11": [2.74, 3.53, 5.75], "Hf13": [2.44, 6.39, 8.56], "Hf17": [9.66, 0.5, 2.81], "O22": [7.31, 1.37, 10.51], "O23": [5.91, 9.9, 2.6], "O33": [4.58, 3.81, 6.68], "O41": [3.95, 6.49, 6.83], "O53": [9.53, 2.85, 8.43], "O57": [1.02, 2.48, 5.79], "O66": [5.6, 3.52, 10.36], "O69": [8.24, 10.61, 3.84], "O73": [8.28, 0.04, 6.76], "O81": [8.23, 11.3, 1.39], "O82": [11.0, 0.43, 7.03], "O83": [8.76, 1.57, 4.4], "O86": [8.35, 2.32, 1.29], "O87": [6.47, 1.93, 8.25], "Cu109": [7.74, 12.02, 8.8]}}, {"charge": "+2", "unpaired_electrons": 1, "carriers": "on or beside the defect", "lowest_of_the_charges_tried_at_fermi_levels": "above 0.13 eV and below 2.07 eV", "formation_energy_in_r2scan_ev": -2.58, "correction_included_in_hse06_ev": 1.04, "bonds_of_the_added_Cu": "O at 1.91, O at 1.95, O at 1.97, O at 2.11 Å", "atoms_with_most_spin": [{"atom": "Cu109", "spin": 0.75}], "unpaired_electrons_tried_in_either_method": [1], "starts": {"HSE06": 2, "r²SCAN": 19}, "largest_force_ev_per_angstrom": 0.034, "relaxed_positions_of_atoms_that_moved_over_0.15_angstrom": {"Hf7": [10.82, 1.75, 5.48], "Hf17": [9.66, 0.48, 2.82], "O22": [7.31, 1.34, 10.46], "O23": [5.91, 9.91, 2.59], "O33": [4.59, 3.87, 6.74], "O53": [9.54, 2.84, 8.42], "O57": [1.02, 2.42, 5.79], "O66": [5.63, 3.5, 10.34], "O73": [8.28, 0.04, 6.74], "O81": [8.22, 11.31, 1.39], "O82": [11.0, 0.42, 7.03], "O83": [8.76, 1.57, 4.38], "O86": [8.27, 2.34, 1.25], "O87": [6.43, 1.9, 8.21], "O90": [2.09, 1.15, 2.94], "Cu109": [7.71, 12.01, 8.77]}}, {"charge": "+1", "unpaired_electrons": 0, "carriers": "on or beside the defect", "lowest_of_the_charges_tried_at_fermi_levels": "above 2.07 eV and below 4.62 eV", "formation_energy_in_r2scan_ev": -1.31, "correction_included_in_hse06_ev": 0.35, "bonds_of_the_added_Cu": "O at 1.89, O at 1.95 Å", "other_minima": [{"uncorrected_energy_over_this_in_hse06_ev": 0.07, "unpaired_electrons": 0}], "unpaired_electrons_tried_in_either_method": [0, 2], "starts": {"HSE06": 2, "r²SCAN": 21}, "largest_force_ev_per_angstrom": 0.021, "relaxed_positions_of_atoms_that_moved_over_0.15_angstrom": {"O34": [4.93, 9.74, 8.3], "O40": [8.54, 10.3, 9.27], "Cu109": [6.67, 10.11, 9.1]}}, {"charge": "0", "unpaired_electrons": 1, "carriers": "on or beside the defect", "formation_energy_in_r2scan_ev": 2.92, "bonds_of_the_added_Cu": "O at 2.06, O at 2.12 Å", "atoms_with_most_spin": [{"atom": "Cu109", "spin": 0.39}, {"atom": "Hf8", "spin": 0.21, "from_the_added_atom_angstrom": 2.7, "bonds": "O at 1.94, O at 2.05, O at 2.10, O at 2.11, O at 2.18 Å"}], "other_minima": [{"uncorrected_energy_over_this_in_hse06_ev": 0.07, "unpaired_electrons": 1}], "unpaired_electrons_tried_in_either_method": [1], "starts": {"HSE06": 2, "r²SCAN": 23}, "largest_force_ev_per_angstrom": 0.043, "relaxed_positions_of_atoms_that_moved_over_0.15_angstrom": {"Hf5": [10.46, 5.73, 10.05], "Hf8": [9.07, 8.97, 10.25], "O24": [10.96, 6.59, 11.72], "O38": [9.46, 8.68, 1.01], "O40": [8.95, 10.65, 9.29], "O42": [8.78, 6.91, 10.08], "O68": [7.9, 4.57, 0.27], "O74": [10.3, 8.56, 8.65], "O77": [8.86, 8.69, 6.41], "O80": [7.31, 8.79, 11.39], "O81": [8.23, 11.11, 1.17], "O85": [9.86, 4.07, 1.94], "O86": [8.39, 2.06, 1.41], "Si97": [8.34, 3.74, 1.57], "Cu109": [6.46, 9.16, 9.48]}}, {"charge": "−1", "unpaired_electrons": 0, "carriers": "on or beside the defect", "lowest_of_the_charges_tried_at_fermi_levels": "above 4.62 eV", "formation_energy_in_r2scan_ev": 6.16, "correction_included_in_hse06_ev": 0.02, "bonds_of_the_added_Cu": "O at 1.80, O at 1.88 Å", "shortest_new_or_shortened_unbridged_contacts_between_the_films_cations": ["Si99–Si101 at 2.34 Å"], "other_minima": [{"uncorrected_energy_over_this_in_hse06_ev": 0.13, "unpaired_electrons": 0}], "unpaired_electrons_tried_in_either_method": [0], "starts": {"HSE06": 2, "r²SCAN": 27}, "largest_force_ev_per_angstrom": 0.016, "relaxed_positions_of_atoms_that_moved_over_0.15_angstrom": {"Hf16": [1.37, 0.97, 7.53], "O19": [6.56, 9.73, 5.45], "O20": [5.4, -0.07, 6.64], "O27": [6.66, 7.04, 5.77], "O32": [1.79, 10.73, 8.57], "O34": [5.98, 9.04, 8.02], "O44": [3.49, 10.28, 10.53], "O46": [3.99, 9.18, 6.14], "O50": [3.1, 7.37, 4.41], "O53": [9.6, 2.99, 8.36], "O56": [7.89, 8.11, 3.98], "O71": [0.49, 2.09, 8.86], "O74": [10.43, 8.52, 8.68], "Si92": [7.48, 8.45, 5.57], "Si99": [3.07, 9.8, 9.01], "Si101": [4.78, 9.91, 7.42], "Cu109": [6.55, 9.09, 9.73]}}]}